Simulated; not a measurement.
{"formula": "NbTe3O9", "space_group": "Cc", "property": "band gap", "method": {"name": "HSE06, without phonons or spin–orbit coupling, but for the values that name the coupling", "program": "dft", "known_error": "We have no test on such magnets, and in our tests on 44 magnetic insulators of 3d metals HSE06 missed the measured gap by 0.7 eV on average."}, "notes": ["That is with the moments along c, and is only an estimate, since a magnet's band edges may be other states in the two methods.", "Coordinates of k are in the reciprocal axes of the conventional cell.", "The remaining notes are on the crystal's structure and ground state.", "r²SCAN can choose the wrong magnetic order, or give one to a crystal that really has none."], "caution": "The crystal's structure or ground state is in some doubt; see the notes after the results.", "structure": {"cell": {"a": 13.608, "b": 7.012, "c": 9.464, "beta": 119.99}, "sites": [["Nb", "4a", 0, 0.2431, 0], ["Te", "4a", 0.0829, 0.2352, 0.4608], ["Te", "4a", 0.2306, 0.4872, 0.8189], ["Te", "4a", 0.3494, 0.0936, 0.0964], ["O", "4a", 0.0056, 0.1853, 0.1881], ["O", "4a", 0.0912, 0.0311, 0.9801], ["O", "4a", 0.1386, 0.3992, 0.0999], ["O", "4a", 0.1999, 0.2432, 0.7016], ["O", "4a", 0.2129, 0.2735, 0.4369], ["O", "4a", 0.3505, 0.3408, 0.0142], ["O", "4a", 0.3579, 0.3973, 0.33], ["O", "4a", 0.4026, 0.0246, 0.4691], ["O", "4a", 0.4912, 0.1243, 0.2821]], "relaxed_in": "r²SCAN", "starting_structure": "a calculated one from the Alexandria database"}, "values": {"band_gap_eV": 1.43, "gap_type": "direct", "valence_top_at": "zone-boundary point k = (0.5, 0.5, −0.5)", "conduction_bottom_at": "zone-boundary point k = (0.5, 0.5, −0.5)", "least_direct_gap_eV": 1.43, "band_gap_with_spin_orbit_eV": 1.43, "sizes_of_the_largest_moments_within_atomic_spheres_μB": {"O": 0.21}}, "ground_state": {"method": "r²SCAN", "program": "dft", "energy_above_hull_meV_per_atom": 99, "band_gap_eV": 0.67, "band_gap_with_spin_orbit_eV": 0.67, "magnetic_order": "antiferromagnetic"}, "notes_on_the_results": {"notes": ["Spin–orbit coupling doesn't change the gap in r²SCAN on this structure, and so is taken not to change HSE06's.", "The remaining notes are on the crystal's structure and ground state.", "By the formula's charges, its Te has a partly filled s shell, so in the real crystal those ions may split into two valences, and have no moments. In our tests the lowest forms of BaBiO₃, SrBiO₃ and BiO₂ had two Bi sites and no moments."]}, "run_times": {"this_property": ["HSE06 single point with band energies (26 atoms, 3×3×3 k-mesh, bands at 5 k-points, spin-polarised): 91 s on 16 vCPUs (AMD EPYC)."]}}